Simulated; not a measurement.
{"formula": "La2CoC4", "space_group": "Ibam", "property": "relaxed structure and formation energy", "method": {"name": "r²SCAN", "program": "dft", "known_error": "On magnetic metals in our tests, it missed measured formation enthalpies by 0.08 eV per atom and volumes by 2% on average. Its competing phases and elements may have used any of our builds. Put on one zero, their energies agreed within 0.13 meV per atom in nine of ten, but about one magnetic run in fifty ended in another state."}, "notes": ["A learned potential took the relaxation's first steps, and DFT finished it. No distortion of lower symmetry was looked for, except any that an order of spins or orbitals brings, so the crystal may be unstable against one.", "The hull is built from a list of measured and predicted phases of these elements, in the same method. Most of those were relaxed by a learned potential and then loosely by DFT, which in a few left the potential's cell as it was.", "In our tests the cohesive energies of 22 transition metals missed by 0.4 eV per atom on average, and a compound carries its elements' errors in proportion.", "The states at the Fermi level are averaged over about 0.1 eV.", "A label such as C1 counts that element's sites, in the structure's order.", "Our list of phases has no other structure of this formula, so none was compared.", "r²SCAN puts the magnetic metals Cr, Fe and Co too low in energy beside many of their compounds, so one that has been made can seem unstable, most of all where that element is among its competing phases. In our tests, the formation energies of CoSb, Co₂P, Zr₂Co, HfCo₂, FeGe, FeSi and Cr₃Si lay about 0.1 to 0.2 eV per atom above measured ones, but those of Pt's alloys with Cr or Fe (CrPt₃, FePt, FePt₃ and Fe₃Pt) lay about as far below.", "r²SCAN can give a metal moments that are too large, or that the real one lacks, and can choose the wrong order."], "values": {"formation_energy_eV_per_atom": -0.241, "energy_above_hull_meV_per_atom": 73, "cohesive_energy_eV_per_atom": 6.39, "band_gap_eV": 0.0, "states_at_fermi_level_per_eV_per_atom": 0.25, "unenhanced_sommerfeld_coefficient_mJ_per_K2_per_mol_of_atoms": 0.59, "density_g_per_cm3": 6.04, "volume_Å3_per_atom": 15.12, "magnetic_order": "ferromagnetic", "kind_of_order_is_decided_in_this_method": true, "net_moment_μB_per_formula_unit": 0.73, "dimensions_of_bonding": 3, "is_polar": false, "nearest_neighbours_Å": {"C–C": 1.34, "Co–C": 1.98, "La–C": 2.59}, "neighbours": {"La": "9 C at 2.59 to 3.01 Å, 2 Co at 3.19 Å and 7 La at 3.67 to 4.05 Å", "Co": "4 C at 1.98 Å, 2 Co at 2.65 Å and 4 La at 3.19 Å", "C1": "1 C at 1.34 Å, 2 Co at 1.98 Å and 4 La (1 at 2.67, 1 at 2.96 and 2 at 3.01 Å)", "C2": "1 C at 1.34 Å and 5 La at 2.59 to 2.80 Å"}, "lowest_mixture_of_other_formulas": [{"formula": "LaCoC2", "space_group": "Cc", "share_of_atoms": 0.571, "formation_energy_eV_per_atom": -0.307, "structure_is_from": "the Materials Project"}, {"formula": "LaC2", "space_group": "C2/c", "share_of_atoms": 0.429, "formation_energy_eV_per_atom": -0.324, "structure_is_from": "Alexandria"}], "energy_above_that_mixture_meV_per_atom": 73}, "structure": {"cell": {"a": 7.513, "b": 10.634, "c": 5.299}, "sites": [["La", "8j", 0.1724, 0.356, 0], ["Co", "4a", 0, 0, 0.25], ["C", "8j", 0.1612, 0.0775, 0], ["C", "8j", 0.1698, 0.6191, 0]], "relaxed_in": "r²SCAN", "before_relaxation": {"source": "a calculated one from the Alexandria database", "space_group": "Ibam", "cell": {"a": 7.488, "b": 10.661, "c": 5.317}, "sites": [["La", "8j", 0.1731, 0.3565, 0], ["Co", "4a", 0, 0, 0.25], ["C", "8j", 0.1609, 0.0778, 0], ["C", "8j", 0.1694, 0.6206, 0]]}}, "notes_on_the_results": {"notes": ["Through its 9 C, La shares faces with 4 La, edges with 7 La and 2 Co, and corners with 2 La and 4 Co. Through its 4 C, Co shares edges with 4 La and 2 Co, and corners with 8 La.", "The formation energy is relative to double hcp La, ferromagnetic fcc Co (lower in r²SCAN than its usual form) and graphite.", "The LaC₂ in the mixture lies 2 meV per atom below a measured form, which is in space group I4/mmm (COD 4124622).", "Its electrons could fill whole bands, but these overlap the next by at least 1.00 eV."]}, "run_times": {"relaxation_and_ground_state": ["The learned potential PET-OMat, first guess at the structure, which DFT may not use (14 atoms): 14 s on 4 vCPUs (AMD EPYC).", "r²SCAN single point, 2 runs (14 atoms): 13 s (192 k-points, light settings) and 14 s (45 k-points, spin-polarised) on 4 vCPUs (AMD EPYC).", "r²SCAN single point, 17 runs: from 9 s (14 atoms, 192 k-points, spin-polarised, light settings) to 2.1 min (56 atoms, 160 k-points, spin-polarised) on 16 vCPUs (AMD EPYC), summing to 9.0 min.", "r²SCAN relaxation, 6 runs: from 10 s (14 atoms, 192 k-points, 5 steps) to 2.9 min (28 atoms, 96 k-points, spin-polarised, 6 steps) on 16 vCPUs (AMD EPYC), summing to 5.5 min.", "r²SCAN single point with band energies (14 atoms, 640 k-points, bands at 228 k-points, spin-polarised): 36 s on 16 vCPUs (AMD EPYC).", "Together these used 4.1 vCPU-hours."]}}